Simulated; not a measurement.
{"formula": "Ga2Al2Sn", "space_group": "P4/mbm", "property": "relaxed structure and formation energy", "method": {"name": "r²SCAN", "program": "dft", "known_error": "On alloys and other crystals with few anions or none in our tests, it missed measured formation enthalpies by 0.05 eV per atom and volumes by 1.5% on average. Its competing phases and elements may have used any of our builds. Put on one zero, their energies agreed within 0.13 meV per atom in nine of ten, but about one magnetic run in fifty ended in another state."}, "notes": ["A learned potential took the relaxation's first steps, and DFT finished it. No distortion of lower symmetry was looked for, except any that an order of spins or orbitals brings, so the crystal may be unstable against one.", "The values with spin–orbit coupling rest on a further run, with no atom moved. All the others leave it out.", "The hull is built from a list of measured and predicted phases of these elements, in the same method. Most of those were relaxed by a learned potential and then loosely by DFT, which in a few left the potential's cell as it was.", "The states at the Fermi level are averaged over about 0.1 eV.", "The formation energy is relative to α-Ga, fcc Al and grey Sn.", "Our list of phases has no other structure of this formula, so none was compared.", "r²SCAN puts grey tin, the reference for Sn, about 0.1 eV per atom too far below white tin, the metal (against the real difference in Mehl et al., arXiv:2010.07168). So a metal's formation energy can be about 0.1 eV too high for each Sn atom, as our fit to measured intermetallics also finds, with a wide scatter. That changes its energy above the hull only where elemental Sn is a competing phase."], "values": {"formation_energy_eV_per_atom": 0.164, "energy_above_hull_meV_per_atom": 164, "cohesive_energy_eV_per_atom": 3.06, "band_gap_eV": 0.0, "states_at_fermi_level_per_eV_per_atom": 0.35, "unenhanced_sommerfeld_coefficient_mJ_per_K2_per_mol_of_atoms": 0.83, "density_g_per_cm3": 5.42, "volume_Å3_per_atom": 19.11, "magnetic_order": "none", "formation_energy_with_spin_orbit_eV_per_atom": 0.165, "band_gap_with_spin_orbit_eV": 0.0, "states_at_fermi_level_with_spin_orbit_per_eV_per_atom": 0.35, "dimensions_of_bonding": 3, "is_polar": false, "nearest_neighbours_Å": {"Ga–Al": 2.77, "Sn–Sn": 2.95}, "neighbours": {"Ga": "6 Al (2 at 2.77 and 4 at 2.80 Å), 2 Ga at 2.95 Å and 2 Sn at 3.01 Å", "Al": "6 Ga (2 at 2.77 and 4 at 2.80 Å), 3 Al (2 at 2.95 and 1 at 2.97 Å) and 4 Sn at 3.48 Å", "Sn": "2 Sn at 2.95 Å, 4 Ga at 3.01 Å and 8 Al at 3.48 Å"}, "lowest_mixture_of_other_formulas": [{"formula": "Al", "share_of_atoms": 0.4}, {"formula": "Ga", "share_of_atoms": 0.4}, {"formula": "Sn", "share_of_atoms": 0.2}], "energy_above_that_mixture_meV_per_atom": 164}, "structure": {"cell": {"a": 8.053, "c": 2.947}, "sites": [["Ga", "4g", 0.1635, 0.6635, 0], ["Al", "4h", 0.3694, 0.8694, 0.5], ["Sn", "2a", 0, 0, 0]], "relaxed_in": "r²SCAN", "before_relaxation": {"source": "a calculated one from the Alexandria database", "space_group": "P4/mbm", "cell": {"a": 8.173, "c": 2.957}, "sites": [["Ga", "4g", 0.1591, 0.6591, 0], ["Al", "4h", 0.3648, 0.8648, 0.5], ["Sn", "2a", 0, 0, 0]]}}, "notes_on_the_results": {"notes": ["No moments survive from a start with parallel spins."]}, "run_times": {"relaxation_and_ground_state": ["The learned potential PET-MAD, first guess at the structure, which DFT may not use (10 atoms): 11 s on 4 vCPUs (Intel Xeon).", "r²SCAN single point, 4 runs (10 atoms): from 7 s (162 k-points, light settings) to 12 s (72 k-points, spin-polarised) on 4 vCPUs, summing to 38 s.", "r²SCAN relaxation, 2 runs (10 atoms, 8 steps): 15 s (224 k-points) and 16 s (450 k-points) on 16 vCPUs (Intel Xeon).", "r²SCAN single point with band energies (10 atoms, 224 k-points, bands at 138 k-points): 10 s on 16 vCPUs (Intel Xeon).", "r²SCAN single point with density of states (10 atoms, 108 k-points, 864-point k-mesh for the density of states): 16 s on 4 vCPUs (Intel Xeon).", "r²SCAN+SOC single point with density of states (10 atoms, 108 k-points, 864-point k-mesh for the density of states): 18 s on 16 vCPUs (Intel Xeon).", "Together these used 20 vCPU-minutes."]}}